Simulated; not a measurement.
{"film": "amorphous Ga–Zn oxide (Ga:Zn = 1:1)", "defect": "an oxygen vacancy", "method": "Plane-wave PAW DFT in VASP 6.6.1, with the potentials In_d, Ga_d_GW, Zn, O and H, at 450 eV, in a periodic amorphous cell of about 72 metal atoms, made self-consistent at the one k-point (¼, ¼, ¼). Each run begins with a rough one in PBEsol, which in a charged cell gives a BRMIX warning, as it starts from neutral atoms. Every run is a single point at a structure that r²SCAN relaxed in our DFT code, in a cell that a learned potential had quenched. A defect's structure is a minimum from a search about one site. It needn't be the lowest there, nor its charge the stable one. The cell has one defect for about 100 O, and a uniform background cancels any charge. Its O are matched to the perfect film's by the least movement, which also names any vacant site, and a distance from the defect is from the nearest of that site and its H. r²SCAN and LAK are meta-GGAs, and HSE06 is a screened hybrid. A hyperfine coupling, as ESR or ENDOR sees it, is between the cell's one unpaired electron and a nucleus, with the atoms at rest, scalar relativity and no spin–orbit coupling. It has an isotropic (Fermi contact) part and a dipolar one, and its principal values include both. The core's polarisation is included for O, and left out for the metals. The nuclear g-factors are 5.586 for ¹H, −0.758 for ¹⁷O, 1.231 for ¹¹⁵In, 1.344 for ⁶⁹Ga and 0.350 for ⁶⁷Zn, from PySCF's table. An atom's spin is that within its own sphere, so the atoms' spins add up to less than one, and H's small sphere holds only about 37% of a neutral H atom's. The spread is the share of the atoms over which the spin lies, by the participation ratio of their spins' sizes. The pattern's standard deviation is that in field of all the ESR lines together, resolved splittings included, from the couplings of all the cell's In, Ga and H, taken as those isotopes, over all directions, at a g of 2 and in a much greater field. It isn't one line's width, and where one nucleus gives most of it, ESR may see separate lines. In, Ga and Zn count as bonded to O within 2.65, 2.35 and 2.5 Å, and to H within 2.45, 2.2 and 2.25, and H to O within 1.3.", "film's_making": "The film is modelled by 8 cubic, periodic and stoichiometric cells of 162 atoms, with no surface and no hydrogen of their own. A learned potential cooled each from a melt, at 10 K/ps from 1,900 to 700 K, at no pressure. r²SCAN relaxed the cells to zero pressure, though a cube keeps a shear stress of about 1 GPa, and aged them: it put a vacancy (neutral, and +2) or a proton at each O, or a hydride beside each metal atom, relaxed, undid that and relaxed again, and kept any form that was over 0.04 eV lower with no O–O or metal–metal bond. A wider search can still find lower ones. A sputtered or ALD film isn't made so, and its structure may differ.", "known_errors": "Such a form is almost never the stable one, and many sites have none. Of about 2,100, 99% lay over the mean of the two neighbouring charges in HSE06, and a neutral H atom by 1.7 to 3.2 eV. In eight small radicals in r²SCAN, each element's largest principal values were on average within 3% of those of PySCF with all electrons. In another, whose spin lies in a p orbital of O, r²SCAN's isotropic part there was 50% too large, and HSE06's 4%. At a Zn with spin in its d shell, the core's term that is left out can exceed the isotropic coupling. In six defects' cells in r²SCAN, four k-points moved the largest isotropic coupling by at most 3%, though in three the gap closed, so a larger cell, which wasn't tried, might not hold the electron so. LAK's and HSE06's values are at r²SCAN's structure, and would differ at their own. No second code has repeated a film.", "lab_check": "Against the largest principal values at ten nuclei, of interstitial Zn in ZnSe, H in CaF₂, muonium in MgO and the radicals ZnH, GaO and InO, HSE06's median miss was 5%, with eight within 30%, which passes our bars of 15% and three quarters. r²SCAN's was 5%, and LAK's 6%. But the only Ga and In among them, in GaO and InO, were 46 and 68% too small in HSE06, 30 and 44% in r²SCAN, and 10 and 12% in LAK. We found no measured coupling of a vacancy, or in a film.", "series": "Hyperfine couplings: oxygen vacancies in amorphous Ga–Zn oxide (Ga:Zn = 1:1)", "cell": {"name": "cell 4, site 148", "atoms_with_no_defect": "Ga36 Zn36 O90", "side_Å": 12.64, "film's_density_g/cm³": 5.17}, "charge": "+1", "metals_about_the_vacant_site_in_the_perfect_film": "Ga2Zn2", "atoms_within_4_Å_of_the_defect_or_described_below,_by_their_numbers_in_this_cell,_xyz_in_Å": "the vacant site: 0.00 0.00 0.00; Ga 21: 0.68 -0.71 -1.47; Ga 10: -1.64 0.28 0.72; O 154: -0.27 1.27 1.60; Zn 51: 1.67 1.01 1.24; Zn 71: 0.64 -1.80 1.39; O 108: 1.11 -2.24 -0.43; O 115: -1.85 -1.62 0.74; O 88: -2.75 0.65 -0.69; O 145: 2.35 -0.81 1.55; O 98: 1.73 0.47 -2.52; O 138: 2.26 2.20 -0.21; O 114: -0.32 -1.17 -2.96; Zn 45: 1.43 2.46 -1.97; O 91: -2.49 0.49 2.46; O 150: -0.15 -1.88 3.06; Zn 57: -2.02 -1.56 2.76; Zn 60: 3.23 -2.01 0.18; Ga 4: -1.21 2.09 3.06; O 81: -0.35 3.00 -2.48; Zn 47: 3.65 0.51 -3.03", "electrons": "one more than O²⁻, OH⁻, H⁻ and H₂ need", "spin's_spread": {"r²SCAN": 0.042, "LAK": 0.043, "HSE06": 0.037}, "atom_with_the_most_spin_in_its_sphere": {"r²SCAN": "Ga 21", "LAK": "Ga 21", "HSE06": "Ga 21"}, "nuclei,_which_are_any_H_and_the_atoms_with_the_most_spin_or_contact_density": [{"nucleus": "⁶⁹Ga of atom 21", "neighbours": "O at 1.85, 1.90 and 1.90 Å; nearest metal Zn at 2.89 Å", "from_the_defect_Å": 1.77, "in_the_perfect_film": "O at 1.84, 1.85, 1.88 and 1.89 Å; nearest metal Zn at 2.84 Å", "moved_from_there_Å": 0.13, "spin_in_s,_p_and_d": {"r²SCAN": "0.099 0.088 0.011", "LAK": "0.100 0.085 0.010", "HSE06": "0.104 0.090 0.014"}, "isotropic_coupling_MHz": {"r²SCAN": 1932, "LAK": 1977, "HSE06": 1993}, "principal_values_MHz": {"r²SCAN": [1871, 1875, 2051], "LAK": [1912, 1915, 2104], "HSE06": [1930, 1933, 2118]}}, {"nucleus": "¹⁷O of atom 108", "neighbours_(and_how_many_O_each_metal_has)": "Ga at 1.90 Å (3 O), Zn at 1.93 Å (3 O), Zn at 2.03 Å (4 O), Zn at 2.22 Å (6 O)", "from_the_defect_Å": 2.54, "in_the_perfect_film": "Ga at 1.88 Å (4 O), Zn at 1.98 Å (4 O), Zn at 1.99 Å (4 O), Zn at 2.19 Å (6 O)", "moved_from_there_Å": 0.13, "spin_in_s,_p_and_d": {"r²SCAN": "0.009 0.081 0.000", "LAK": "0.009 0.085 0.000", "HSE06": "0.009 0.080 0.000"}, "isotropic_coupling_MHz": {"r²SCAN": -78, "LAK": -80, "HSE06": -81}, "principal_values_MHz": {"r²SCAN": [-61, -62, -110], "LAK": [-64, -64, -111], "HSE06": [-64, -64, -113]}}, {"nucleus": "¹⁷O of atom 98", "neighbours_(and_how_many_O_each_metal_has)": "Ga at 1.90 Å (3 O), Zn at 1.98 Å (4 O), Zn at 2.08 Å (4 O), Zn at 2.09 Å (4 O)", "from_the_defect_Å": 3.1, "in_the_perfect_film": "Ga at 1.89 Å (4 O), Zn at 2.01 Å (4 O), Zn at 2.05 Å (4 O), Zn at 2.08 Å (4 O)", "moved_from_there_Å": 0.14, "spin_in_s,_p_and_d": {"r²SCAN": "0.007 0.049 0.000", "LAK": "0.006 0.053 0.000", "HSE06": "0.007 0.047 0.000"}, "isotropic_coupling_MHz": {"r²SCAN": -59.5, "LAK": -59.2, "HSE06": -59.5}, "principal_values_MHz": {"r²SCAN": [-49.4, -49.7, -79.3], "LAK": [-49.3, -49.5, -78.7], "HSE06": [-49.4, -49.8, -79.2]}}, {"nucleus": "⁶⁹Ga of atom 10", "neighbours": "O at 1.83, 1.91, 1.92 and 1.95 Å; nearest metal Zn at 2.78 Å", "from_the_defect_Å": 1.81, "in_the_perfect_film": "O at 1.89, 1.90, 1.94, 1.96 and 2.10 Å; nearest metal Ga at 2.91 Å", "moved_from_there_Å": 0.86, "spin_in_s,_p_and_d": {"r²SCAN": "0.010 0.010 0.007", "LAK": "0.008 0.007 0.007", "HSE06": "0.009 0.011 0.008"}, "isotropic_coupling_MHz": {"r²SCAN": 189, "LAK": 157, "HSE06": 162}, "principal_values_MHz": {"r²SCAN": [177, 180, 210], "LAK": [144, 147, 180], "HSE06": [150, 153, 184]}}, {"nucleus": "⁶⁹Ga of atom 4", "neighbours": "O at 1.83, 1.93, 1.98, 2.13 and 2.16 Å; nearest metal Ga at 2.99 Å", "from_the_defect_Å": 3.9, "in_the_perfect_film": "O at 1.81, 1.81, 1.94 and 1.99 Å; nearest metal Zn at 2.95 Å", "moved_from_there_Å": 0.44, "spin_in_s,_p_and_d": {"r²SCAN": "0.006 0.004 0.000", "LAK": "0.006 0.004 0.000", "HSE06": "0.006 0.004 0.000"}, "isotropic_coupling_MHz": {"r²SCAN": 124, "LAK": 114, "HSE06": 109}, "principal_values_MHz": {"r²SCAN": [122, 122, 129], "LAK": [111, 112, 120], "HSE06": [107, 107, 114]}}, {"nucleus": "⁶⁷Zn of atom 47", "neighbours": "O at 1.96, 1.97, 1.98 and 2.01 Å; nearest metal Zn at 2.75 Å", "from_the_defect_Å": 4.77, "in_the_perfect_film": "O at 1.95, 1.99, 2.01 and 2.03 Å; nearest metal Zn at 2.69 Å", "moved_from_there_Å": 0.17, "spin_in_s,_p_and_d": {"r²SCAN": "0.003 0.002 0.001", "LAK": "0.003 0.002 0.001", "HSE06": "0.003 0.002 0.001"}, "isotropic_coupling_MHz": {"r²SCAN": 12.2, "LAK": 11.0, "HSE06": 10.9}, "principal_values_MHz": {"r²SCAN": [11.5, 11.8, 13.3], "LAK": [10.3, 10.5, 12.2], "HSE06": [10.3, 10.5, 11.9]}}], "ESR_pattern's_standard_deviation_mT": {"whole": {"r²SCAN": 77.8, "LAK": 79.4, "HSE06": 80.1}, "without_the_nucleus_that_adds_most": {"r²SCAN": 9.1, "LAK": 7.8, "HSE06": 7.9}}, "run_times": ["r²SCAN single point with spin, and hyperfine couplings, in VASP (161 atoms): 1,170 s on 16 vCPUs (Intel Xeon).", "LAK single point with spin, and hyperfine couplings, in VASP (161 atoms): 1,660 s on 16 vCPUs (Intel Xeon).", "HSE06 single point with spin, and hyperfine couplings, in VASP (161 atoms): 5,065 s on 32 vCPUs (AMD EPYC)."]}